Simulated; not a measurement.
{"formula": "PuAm2O6", "space_group": "P-3m1", "property": "relaxed structure and formation energy", "method": {"name": "r²SCAN+U (U = 1 eV on Pu)", "program": "dft", "known_error": "On 18 oxides and halides of Np and Pu in our tests, each left out of the fit of its elements' energies, it missed measured formation enthalpies by 0.04 eV per atom on average, but, partly against estimated enthalpies, it put some halides 0.05 to 0.27 too low."}, "notes": ["DFT took every step of the relaxation. No distortion of lower symmetry was looked for, except any that an order of spins or orbitals brings, so the crystal may be unstable against one.", "The values with spin–orbit coupling rest on a further run, with no atom moved and the spins started along c. All the others leave it out.", "The hull is built from a list of measured and predicted phases of these elements, in the same method. Most of those were relaxed by a learned potential and then loosely by DFT, which in a few left the potential's cell as it was.", "The energies of the metals with a U, and of O₂, F₂ and Cl₂, each have a shift that is fitted to measured formation enthalpies.", "The density takes Pu's mass number as 244.", "The density takes Am's mass number as 243.", "The states at the Fermi level are averaged over about 0.1 eV.", "A label such as O1 counts that element's sites, in the structure's order.", "The formation energy is relative to Pu's fitted energy, distorted double hcp Am (antiferromagnetic in r²SCAN, unlike the real metal) and O₂'s fitted energy.", "Nearly all the compounds of Am from which the hull is built are copies of like elements' compounds, so a missing competing phase is likelier than usual.", "A partly filled 5f shell has several states in r²SCAN, and a calculation can end in one that is up to 0.1 eV per atom above the lowest, with another gap and another ranking of the magnetic orders. In our tests against measurement, r²SCAN bound trivalent americium too weakly, by about 0.8 eV for each Am atom, and tetravalent by 0.4. So it can make americium divalent where it really isn't.", "The moments on plutonium and americium are the spins alone, without the orbital moment, which opposes the spin and is usually as large or larger. The real moments on plutonium and americium, and their order, may be quite different, or they may vanish.", "The formation energy isn't corrected for spin–orbit coupling.", "r²SCAN+U can choose the wrong magnetic order, or give one to a crystal that really has none."], "caution": "Some of these results are doubtful; see the notes after them.", "structure": {"cell": {"a": 3.804, "c": 9.378}, "sites": [["Pu", "1a", 0, 0, 0], ["Am", "2d", "1/3", "2/3", 0.334], ["O", "2c", 0, 0, 0.2507], ["O", "2d", "1/3", "2/3", 0.0804], ["O", "2d", "1/3", "2/3", 0.5826]], "relaxed_in": "r²SCAN+U (U = 1 eV on Pu)", "before_relaxation": {"source": "a guess, made by putting other elements into another crystal's structure, with its cell estimated from like compounds, by learned potentials and a fit to DFT's volumes", "space_group": "P-3m1", "cell": {"a": 3.816, "c": 9.346}, "sites": [["Pu", "1a", 0, 0, 0], ["Am", "2d", "1/3", "2/3", 0.3326], ["O", "2c", 0, 0, 0.246], ["O", "2d", "1/3", "2/3", 0.079], ["O", "2d", "1/3", "2/3", 0.5837]]}}, "values": {"formation_energy_eV_per_atom": -3.324, "energy_above_hull_meV_per_atom": 7, "band_gap_eV": 0.0, "states_at_fermi_level_per_eV_per_atom": 0.58, "unenhanced_sommerfeld_coefficient_mJ_per_K2_per_mol_of_atoms": 1.37, "density_g_per_cm3": 11.67, "volume_Å3_per_atom": 13.06, "magnetic_order": "ferromagnetic", "kind_of_order_is_decided_in_this_method": true, "net_moment_μB_per_formula_unit": 14.0, "band_gap_with_spin_orbit_eV": 0.0, "states_at_fermi_level_with_spin_orbit_per_eV_per_atom": 0.69, "dimensions_of_bonding": 3, "is_polar": false, "nearest_neighbours_Å": {"Pu–O": 2.32, "Am–O": 2.33}, "neighbours": {"Pu": "8 O (6 at 2.32 and 2 at 2.35 Å) [PuO₈ cube]", "Am": "8 O (7 at 2.33 and 1 at 2.38 Å) [AmO₈ cube]", "O1": "3 Am at 2.33 Å and 1 Pu at 2.35 Å", "O2": "3 Pu at 2.32 Å and 1 Am at 2.38 Å", "O3": "4 Am at 2.33 Å"}, "shortest_distances_of_other_pairs_Å": {"Pu–Pu": 3.8, "Am–Am": 3.8, "Pu–Am": 3.83}, "lowest_mixture_of_other_formulas": [{"formula": "AmO2", "space_group": "Fm-3m", "share_of_atoms": 0.667, "formation_energy_eV_per_atom": -3.191}, {"formula": "PuO2", "space_group": "Fm-3m", "share_of_atoms": 0.333, "formation_energy_eV_per_atom": -3.613, "structure_is_from": "the Materials Project"}], "energy_above_that_mixture_meV_per_atom": 7}, "notes_on_the_results": {"notes": ["Through its 8 O, Pu shares edges with 6 Pu and 6 Am. Through its 8 O, Am shares edges with 3 Pu and 9 Am.", "Another structure of this formula, one built by analogy in space group Immm, lies 6 meV per atom above the crystal.", "The relaxed crystal is itself among the listed phases, one built by analogy with a form of Ce₂ThO₆.", "Plutonium and americium have no stable isotopes, so this crystal is radioactive.", "Occupations of the f shells' natural orbitals, out of 1 for each spin, with U = 1 eV on Pu: Pu, majority 0.99, 0.98 × 2, 0.95, 0.20, 0.13 × 2 and minority 0.15, 0.07 × 2, 0.05, 0.04 × 3. These 5f orbitals are found without spin–orbit coupling, which would mix them, so the real states are combinations of them.", "The electrons with a U may settle in several states, and this is the lowest that a search found in this cell.", "r²SCAN puts the filled 5f levels of americium too high and the empty ones too low, which can close a gap, and then makes its magnetic order unreliable. Such salts are usually insulators, so the real crystal may well have a gap."]}, "run_times": {"relaxation_and_ground_state": ["r²SCAN+U single point, 10 runs (spin-polarised): from 16 s (9 atoms, 50 k-points, light settings) to 55 s (9 atoms, 72 k-points) on 4 vCPUs (Intel Xeon), summing to 5.1 min.", "r²SCAN+U single point, 8 runs (spin-polarised): from 15 s (36 atoms, 64 k-points, light settings) to 2.6 min (36 atoms, 225 k-points) on 16 vCPUs, summing to 6.1 min.", "r²SCAN+U search for the lowest filling of the orbitals, 2 runs (9 atoms, 36 k-points, spin-polarised, light settings): 22 to 47 s each on 4 vCPUs (Intel Xeon).", "r²SCAN+U relaxation, 4 runs (spin-polarised): from 39 s (9 atoms, 400 k-points, 7 steps) to 2.7 min (36 atoms, 100 k-points, 9 steps) on 16 vCPUs, summing to 7.0 min.", "r²SCAN+U single point with band energies, 3 runs (9 atoms, 882 k-points, spin-polarised): from 30 s (bands at 235 k-points) to 39 s (bands at 65 k-points) on 16 vCPUs (AMD EPYC), summing to 1.8 min.", "r²SCAN+U single point with density of states (9 atoms, 192 k-points, 1,536-point k-mesh for the density of states, spin-polarised): 12 s on 16 vCPUs (AMD EPYC).", "r²SCAN+U+SOC single point with density of states (9 atoms, 192 k-points, 1,536-point k-mesh for the density of states): 47 s on 16 vCPUs (AMD EPYC).", "Together these used 4.6 vCPU-hours."]}}